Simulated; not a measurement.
{"property": "adsorption energy", "adsorbate": "N2O", "adsorbate_name": "nitrous oxide", "adsorbate_formula": "N2O", "surface": "bare NiAl(110)", "series": ["Adsorption of oxidants on bare NiAl(110), changing the oxidant", "Adsorption of N2O on bare silicides and aluminides, changing the compound"], "definition": "The energy of the slab with one adsorbate, less those of the relaxed clean slab and the free adsorbate, so that a negative one means binding. It has no zero-point, thermal or spin–orbit term.", "method": "Plane-wave PAW DFT, with a dipole correction and Gaussian smearing of 0.2 eV, extrapolated to none. r²SCAN+rVV10 relaxed the slabs at a cutoff of 570 eV with a shifted 2×2 mesh, and their energies are single points with a Γ-centred 3×3 mesh. rev-vdW-DF2 and vdW-DF2 each relaxed the lowest structure and its references again, with no search of its own (so a looser form may be lower in it) and with the slab scaled to its own lattice, at 510 eV (570 for vdW-DF2). The free adsorbate is in a box, at Γ with 0.01 eV of smearing. The DFT code's cutoffs are the middle of a smooth edge, and its single points have its search for lower electronic states. The slab's runs have no spin.", "slab": "The slab was cut from the bulk crystal, with 4 atomic layers. The lowest 2 are held at the bulk's places. Its cell has 32 Ni and 32 Al, and one adsorbate on one side, which is 1.08 per nm².", "search": "The learned potential PET-MAD with D3 and another learned potential proposed poses from 208 starts and 24 further moves. DFT took a few steps in 13 trials, and went on to relax 3. The search was for the whole molecule, and didn't look for its reactions, whose products may lie much lower. Starts were put in contact, so a barrier may lie between the gas and a structure here.", "known_errors": "Against 16 measured energies of NH₃ and small organic molecules on Cu, Ag, Au and Pt, r²SCAN+rVV10 failed our check. It missed them by 0.22 eV on average (31% of their mean), always binding too strongly, and changes between like cases by 0.22 eV (42%). The other methods' errors in the energies were 11% in rev-vdW-DF2, 34% in vdW-DF2 and 55% in RPBE (4 cases). Against the RPA on its own structures, on Cu, Ru, Mo and TiN, r²SCAN+rVV10 bound molecules more strongly by 0.42 eV on average (44%, in 38 cases), and atoms and radicals by 0.45 eV (12%, in 17). rev-vdW-DF2 did so by 21% and 13%. In 70 random cases, two searches that were at least as thorough as this one differed by over 0.05 eV in five (by up to 1.2 eV, or about 50%), and in a sixth only one of them found a minimum with the molecule whole. So a lower structure is missed in a few per cent or more. In 25 cases, 1.3 to 2 times the area moved the energy by 0.02 eV on average (1%), and 0.19 at most. On ten metallic faces two more held layers moved CO's and O's energies by 0.06 eV on average (2%), and by 0.13 at most.", "adsorption_energy_eV": {"r²SCAN+rVV10": -1.37, "rev-vdW-DF2": -1.26, "vdW-DF2": -0.97}, "agreement": "The 3 functionals agree on the sign. They span 0.40 eV, or 29% of r²SCAN+rVV10's value.", "lower_product_from_another_start": {"about": "So in r²SCAN+rVV10 the whole adsorbate is at best metastable. The barrier to this wasn't calculated and may be high, and other products may lie lower.", "binding": "It is split into N2 (bonded to the surface's Ni) and O (bonded to the surface's Al and Ni). Within the adsorbate 1 N–O bond opened.", "energy_from_the_same_zero_eV": {"r²SCAN+rVV10": -4.01, "rev-vdW-DF2": -3.73, "vdW-DF2": -4.08}}, "log10_of_the_desorption_rate_per_s": {"about": "Only an estimate, which takes the binding energy for the barrier. Its prefactor of 1e16 per second is assumed, and could be off by two or three powers of ten. Each 0.1 eV of error in the energy is about another, and r²SCAN+rVV10 mostly binds too strongly, so the true rate is probably higher, and may lie outside the range. A reaction may come first.", "150 °C": {"r²SCAN+rVV10": 0, "range_over_the_functionals": [0, 4]}, "300 °C": {"r²SCAN+rVV10": 4, "range_over_the_functionals": [4, 7]}}, "in_r²SCAN+rVV10": {"geometry": {"about": "A bond here is a distance within 0.4 Å of the sum of two covalent radii, or 0.3 Å with H.", "binding": "Its O is bonded to 1 Al of the surface; 1 of its N is bonded to 1 Al and 2 Ni of the surface; 1 of its N is bonded to 1 Ni of the surface.", "bonds_to_the_surface": {"adsorbate O (which had bonds to 1 N) to surface Al": {"ang": [1.82], "bond_index_ICOBI": [0.54]}, "adsorbate N (which had bonds to 1 N) to surface Al": {"ang": [1.89], "bond_index_ICOBI": [0.63]}, "adsorbate N (which had bonds to 1 N) to surface Ni": {"ang": [1.92, 2.1], "bond_index_ICOBI": [0.3, 0.18]}, "adsorbate N (which had bonds to 1 N and 1 O) to surface Ni": {"ang": [2.06], "bond_index_ICOBI": [0.28]}}, "height_of_its_lowest_N_over_the_outermost_Al_and_Ni_ang": 1.05, "its_most_changed_bonds_free_and_adsorbed_ang": {"N–O": [[1.179, 1.37]], "N–N": [[1.126, 1.294]]}, "angles_free_and_adsorbed_deg": {"at its bonded N": [[180.0], [112.5]]}, "largest_move_in_the_slab_but_for_H_ang": {"Ni": 0.21}, "shortest_distance_to_its_periodic_images_ang": 8.06}, "parts_of_the_energy_eV": {"straining_the_slab": 0.47, "straining_the_adsorbate": 4.28, "joining_the_two_in_those_shapes": -6.12}, "rVV10's_term_within_the_whole_eV": -0.24, "bader_charges_e": {"net_on_the_adsorbate's_atoms": -1.81, "at_its_closest_bonds_before_and_after": {"adsorbate O (which had bonds to 1 N)": [-0.36, -0.91], "surface Al": [1.51, 1.96], "adsorbate N (which had bonds to 1 N and 1 O)": [0.17, 0.07], "adsorbate N (which had bonds to 1 N)": [0.19, -0.96]}}, "dipole_of_the_free_adsorbate_debye": 0.12, "work_function_clean_and_covered_eV": [4.87, 5.24], "d_band_centre_of_the_clean_site_from_the_fermi_level_eV": {"Ni": -1.65}, "vibrations": {"about": "Harmonic and unscaled. The slab is fixed but for atoms bonded to the adsorbate (unless 6.5 or more times as heavy as their partner), so some modes are partly the slab's. The zero-point change is with all of it fixed. The adsorbed list has only modes with over 12% of their kinetic energy on the adsorbate. Modes against the surface are rough, and those under 100 cm⁻¹ aren't listed.", "free_per_cm": [2343, 1338, 617, 616], "adsorbed_per_cm": [1214, 885, 822, 600, 469, 427, 383, 287, 254, 218, 207, 172, 166, 159, 153, 145, 130, 114], "change_of_zero_point_energy_on_adsorption_eV": 0.0}, "structure": {"about": "In Å, from the slab's nearest atom, with z along the outward normal.", "cell_ang": [[11.43, 0.0, 0.0], [-5.715, 8.082, 0.0], [0.0, 0.0, 23.0]], "adsorbate": ["N 0.06 2.66 0.81", "N -0.76 1.99 1.55", "O -0.42 0.66 1.64"], "nearest_atoms_of_the_slab": ["Al 0.00 0.00 0.00", "Al -0.08 4.30 -0.10", "Ni 1.53 2.10 -0.29", "Ni -1.68 2.23 -0.28", "Al -0.06 2.14 -2.20", "Al -2.97 0.12 -0.18", "Al 2.84 4.18 -0.17", "Ni -1.51 -1.90 -0.39", "Al -3.00 4.21 -0.16", "Ni 1.35 4.15 -2.22", "Ni -1.48 4.15 -2.23", "Ni 1.38 -1.91 -0.38", "Al 2.83 0.10 -0.14"]}}, "as_the_other_functionals_relaxed_it": {"rev-vdW-DF2": {"lattice_longer_by_percent": 0.8, "bond_from_its_O_to_Al_ang": 1.83}, "vdW-DF2": {"lattice_longer_by_percent": 2.8, "bond_from_its_O_to_Al_ang": 1.83}}, "orbital_levels_from_the_vacuum_eV": {"about": "An empty level within 1.2 eV of the vacuum is left out.", "r²SCAN+rVV10": {"free_adsorbate": {"highest_filled": -8.64, "lowest_empty": -1.22}}}, "runs_below": "They are those on the slab with its adsorbate, and any that ran out of memory. The references' had like inputs, and are left out with their warnings. The first steps were stopped after six on purpose, which the DFT code can call a failure.", "run_times": ["relaxations with a learned potential, and not DFT (67 atoms): 23 s on one shared H100.", "search for poses with the learned potential PET-MAD-S 1.6.0 and D3 (67 atoms): 298 s on 16 vCPUs (Intel Xeon).", "r²SCAN+rVV10 first steps from several poses in the DFT code, 4 runs (67 atoms): 214 to 581 s each on 8 vCPUs (AMD EPYC, Intel Xeon).", "r²SCAN+rVV10 relaxation, 3 runs (67 atoms): 76 to 153 s each on 8 vCPUs (AMD EPYC, Intel Xeon).", "r²SCAN+rVV10 forces at displaced structures, for vibrations, in the DFT code (67 atoms): 1,270 s on 8 vCPUs (AMD EPYC).", "r²SCAN+rVV10 single point, 2 runs (67 atoms): 483 to 808 s each on 8 vCPUs (Intel Xeon).", "rev-vdW-DF2 relaxation, 2 runs (67 atoms): 56 to 88 s each on 8 vCPUs (AMD EPYC, Intel Xeon).", "rev-vdW-DF2 single point, 2 runs (67 atoms): 35 to 37 s each on 8 vCPUs (AMD EPYC).", "vdW-DF2 relaxation, 2 runs (67 atoms): 97 to 108 s each on 8 vCPUs (AMD EPYC).", "vdW-DF2 single point, 2 runs (67 atoms): 83 to 99 s each on 8 vCPUs (AMD EPYC, Intel Xeon)."]}